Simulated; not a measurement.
{"formula": "Sr8La3Ru3O21", "space_group": "P1", "property": "effective masses", "method": {"name": "r²SCAN without spin–orbit coupling or phonons, as the bare bands' conductivity masses, averaged over each edge's carriers at 300 K", "program": "The DFT code and BoltzTraP2 26.3.1"}, "notes": ["A carrier's mass is the harmonic mean over directions.", "The distance to the next band is the least at one k-point, among the states within 0.1 eV of the edge.", "The moments are held in their order, which a real crystal may have lost at 300 K. Another order, even of nearly the same energy, can halve or double a heavy mass.", "Values are capped at 50 mₑ. A heavier mass is only rough, and the interpolation's noise can make it far too light.", "The remaining notes are on the crystal's structure and ground state.", "r²SCAN can choose the wrong magnetic order, or give one to a crystal that really has none."], "caution": "Some of these results are doubtful; see the notes after them.", "structure": {"cell": {"a": 5.739, "b": 6.909, "c": 14.63, "alpha": 98.82, "beta": 89.89, "gamma": 114.1}, "sites": [["Sr", "1a", 0, 0, 0], ["Sr", "1a", 0.0291, 0.0361, 0.7605], ["Sr", "1a", 0.3103, 0.5537, 0.9391], ["Sr", "1a", 0.3531, 0.6836, 0.4125], ["Sr", "1a", 0.4359, 0.8164, 0.1535], ["Sr", "1a", 0.6587, 0.3189, 0.3351], ["Sr", "1a", 0.7603, 0.4546, 0.7897], ["Sr", "1a", 0.9678, 0.8881, 0.2753], ["La", "1a", 0.1077, 0.1804, 0.53], ["La", "1a", 0.3784, 0.7146, 0.6678], ["La", "1a", 0.6818, 0.3557, 0.0803], ["Ru", "1a", 0.1737, 0.3471, 0.212], ["Ru", "1a", 0.5096, 0.0114, 0.876], ["Ru", "1a", 0.8579, 0.6735, 0.5395], ["O", "1a", 0.0595, 0.5632, 0.2541], ["O", "1a", 0.1786, 0.2811, 0.3377], ["O", "1a", 0.161, 0.3535, 0.6835], ["O", "1a", 0.1552, 0.793, 0.8584], ["O", "1a", 0.1498, 0.4174, 0.0858], ["O", "1a", 0.2196, 0.8768, 0.55], ["O", "1a", 0.2711, 0.1207, 0.1578], ["O", "1a", 0.4084, 0.2448, 0.9189], ["O", "1a", 0.4198, 0.9486, 0.3198], ["O", "1a", 0.5175, 0.9618, 0.003], ["O", "1a", 0.4913, 0.4914, 0.5267], ["O", "1a", 0.5293, 0.5397, 0.2328], ["O", "1a", 0.4882, 0.0677, 0.7512], ["O", "1a", 0.6169, 0.7759, 0.8262], ["O", "1a", 0.7742, 0.9148, 0.596], ["O", "1a", 0.743, 0.6756, 0.0554], ["O", "1a", 0.9014, 0.6497, 0.6629], ["O", "1a", 0.8241, 0.1417, 0.1902], ["O", "1a", 0.8701, 0.2293, 0.8944], ["O", "1a", 0.8361, 0.7684, 0.4259], ["O", "1a", 0.9345, 0.4409, 0.4906]], "relaxed_in": "r²SCAN", "starting_structure": "a calculated one from the Materials Project"}, "values": {"electron_mass_mₑ": 26, "electron_masses_by_direction_mₑ": {"along b": 9.4, "at 3° from the normal to the bc plane": "over 50", "normal to the ab plane": "over 50"}, "electron_density_of_states_mass_mₑ": 9.8, "effective_density_of_conduction_states_at_300_K_per_cm3": 7.6e+20, "distance_to_the_next_conduction_band_of_its_spin_eV": 0.01, "hole_mass_mₑ": "over 50", "hole_masses_by_direction_mₑ": {"at 3° from b": 33, "at 8° from the normal to the bc plane": "over 50", "at 11° from the normal to the ab plane": "over 50"}, "hole_density_of_states_mass_mₑ": 13, "effective_density_of_valence_states_at_300_K_per_cm3": 1.1e+21, "distance_to_the_next_valence_band_of_its_spin_eV": 0.05}, "ground_state": {"method": "r²SCAN", "program": "dft", "energy_above_hull_meV_per_atom": 33, "magnetic_order": "antiferromagnetic"}, "notes_on_the_results": {"notes": ["Electrons: 9.36 mₑ along b, 140 at 3° from the normal to the bc plane and 890 normal to the ab plane, with a harmonic mean of 26.1. Their density-of-states mass, with all bands and valleys, is 9.76 mₑ. At the edge's own wavevector, the next band of its spin lies 0.14 eV higher. Among the states within 0.1 eV of the edge, that vertical distance falls to about 0.01 eV.", "Holes: 33.3 mₑ at 3° from b, 190 at 8° from the normal to the bc plane and 420 at 11° from the normal to the ab plane, with a harmonic mean of 79. Their density-of-states mass, with all bands and valleys, is 12.6 mₑ. At the edge's own wavevector, the next band of its spin lies 0.09 eV lower. Among the states within 0.1 eV of the edge, that vertical distance falls to about 0.05 eV.", "The gap of these bands, 0.12 eV, is well under HSE06's, 0.88, but HSE06 can overstate the gaps of such compounds, so either may be the nearer.", "The real crystal may be a metal, without these band edges.", "The magnetic cell is twice as large as the crystal's primitive cell. That folds the bands, so the next band can be the same one, brought from another wavevector.", "The remaining notes are on the crystal's structure and ground state.", "The crystal's relaxation moved far from the starting structure.", "Without a U, the gap in r²SCAN of a compound with moments on an open d shell can be several times too narrow.", "The ground state leaves out spin–orbit coupling, which is strong on Ru, and can change or remove the moments, and with them the order and any gap."], "on_the_method": {"known_error": "We have no test on magnets or on bands as narrow as its electrons' and holes', whose masses depend strongly on the functional, and whose real carriers often hop as small polarons."}}, "run_times": {"this_property": ["r²SCAN single point with band energies, 6 runs (70 atoms, 120 k-points, spin-polarised): from 10 min (bands at 36 k-points) to 20 min (bands at 160 k-points) on 16 vCPUs, summing to 96 min.", "BoltzTraP2, band interpolation and Boltzmann transport (70 atoms, 20 bands, 36 irreducible k-points): 3 s on 4 vCPUs (AMD EPYC).", "Together these used 26 vCPU-hours."]}}